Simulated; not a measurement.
{"formula": "Zr3Fe8Al", "space_group": "P3m1", "property": "magnetocrystalline anisotropy and orbital moments", "method": {"name": "r²SCAN with spin–orbit coupling, in the projected form, by second variation, summed by tetrahedra, without the spins' canting", "program": "dft", "known_error": "On 20 ferromagnetic metals in our tests, given their measured structures and orders, it had the measured easy direction for 16 and the anisotropy constant within a factor of two for 10, but another order can reverse its sign. r²SCAN has no unique form for spins that can tilt. On 60 random magnets with small cells, in the DFT code but with smearing, older PAW data and coarser k-meshes, the spin–orbit part in its multicollinear form, which we trust less, differed from the projected form's by a median of 21%, and had the other sign for 6."}, "notes": ["The anisotropy is for 0 K, and includes the dipolar energy. We haven't tested the orbital moments against measurements.", "An element's sites are numbered as they come in the structure.", "The remaining notes are on the crystal's structure and ground state.", "r²SCAN puts the magnetic metals Cr, Fe and Co too low in energy beside many of their compounds, so one that has been made can seem unstable, most of all where that element is among its competing phases.", "r²SCAN can give a metal moments that are too large, or that the real one lacks, and can choose the wrong order."], "caution": "Some of these results are doubtful; see the notes after them.", "structure": {"cell": {"a": 4.961, "c": 8.084}, "sites": [["Zr", "1a", 0, 0, 0], ["Zr", "1a", 0, 0, 0.3841], ["Zr", "1b", "1/3", "2/3", 0.5193], ["Fe", "1c", "2/3", "1/3", 0.4444], ["Fe", "1c", "2/3", "1/3", 0.9435], ["Fe", "3d", 0.4982, 0.5018, 0.193], ["Fe", "3d", 0.8331, 0.1669, 0.698], ["Al", "1b", "1/3", "2/3", 0.8887]], "relaxed_in": "r²SCAN", "starting_structure": "a guess, made by putting other elements into another crystal's structure, and relaxing or resizing it with learned potentials"}, "values": {"anisotropy_constant_MJ_per_m3": 0.058, "anisotropy_energy_meV_per_magnetic_atom": 0.0077, "easy_axis": "c", "direction_is_clear_of_the_k_point_error": false, "spin_magnetisation_T": 1.01, "orbital_moments_μB": {"spins along c": {"Zr1": -0.021, "Zr2": -0.018, "Zr3": -0.019, "Fe1": 0.038, "Fe2": 0.047, "Fe3": 0.046, "Fe4": 0.047, "Al": -0.003}, "spins along a": {"Zr1": -0.024, "Zr2": -0.018, "Zr3": -0.017, "Fe1": 0.045, "Fe2": 0.048, "Fe3": 0.045, "Fe4": 0.045, "Al": -0.003}}}, "ground_state": {"method": "r²SCAN", "program": "dft", "energy_above_hull_meV_per_atom": 30, "magnetic_order": "ferrimagnetic"}, "notes_on_the_results": {"notes": ["Spin–orbit coupling is added to the collinear state by second variation. In r²SCAN the spin moments within atomic spheres are Zr1 −0.68, Zr2 −0.73, Zr3 −0.65, Fe1 2.52, Fe2 2.51, Fe3 2.48, Fe4 2.44, Al −0.15 μB. The magnetic atoms are taken to be those of Fe1, Fe2, Fe3 and Fe4.", "The easy axis comes out as c. Spins at right angles to it, along a, cost 0.0077 meV per magnetic atom more, so K = 0.058 MJ/m³, to within about 0.048 from the k-points and how they are summed. K is too near its error, so which direction is easier isn't settled.", "In meV per magnetic atom, the energy along a less that along c is made of +0.0057 from spin–orbit coupling in second variation with smearing, −0.0003 from removing the smearing and +0.0024 from the dipolar fields between the atoms (without a sample's shape). Half the change in each element's spin–orbit energy is Zr −0.0039, Fe +0.0093, Al −0.0003. That splits what two elements cause together equally between them, and would add up to the first part if second order were exact.", "Orbital moments are means over a site's atoms, projected on orthogonalised (Löwdin) atomic orbitals, in second variation, and positive where parallel to the atom's spin.", "The anisotropy field 2|K|/M would be 0.143 T and the hardness 0.27, but no field, magnetic hardness or energy product is given as a value, since K's sign isn't settled.", "The dipolar part is summed over the spin density of the run without spin–orbit coupling. It leaves out each atom's field on itself, taking an atom to be all the points that lie nearest to it. With touching spheres as the atoms, it would be +0.0027 meV per magnetic atom, in place of +0.0024.", "In its projected form, r²SCAN sees the spin density only along the direction that is being tested, so a tilt of the spins away from that direction has no exchange field. Symmetry lets the spins cant when they lie along some of these directions. The projected form leaves out the energy of that canting, which can exceed the whole anisotropy, and reverse its sign.", "The finest k-mesh has 2,304 points. The directions' energies are summed on it by tetrahedra, which have no smearing but converge more slowly with the k-mesh. The density, the spin and orbital moments and the elements' shares have a Gaussian smearing of 0.1 eV. The PAW data and the cutoff, of 561 eV, are the defaults of the DFT code.", "The remaining notes are on the crystal's structure and ground state.", "Another structure of this formula, one from the Materials Project in space group R3m, lies 17 meV per atom below the crystal."]}, "run_times": {"this_property": ["r²SCAN single point (12 atoms, 288 k-points, spin-polarised): 35 s on 4 vCPUs (Intel Xeon).", "NumPy and SciPy, dipolar sum over the spin density: 6 s on 4 vCPUs (Intel Xeon).", "r²SCAN single point with force-theorem magnetic anisotropy, continued from the converged state (12 atoms, 288 k-points, 2,304-point k-mesh for the non-self-consistent bands, spin-polarised): 7.7 min on 4 vCPUs (Intel Xeon).", "Together these used 33 vCPU-minutes."]}}